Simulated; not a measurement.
{"formula": "LaY11", "space_group": "P6/mmm", "property": "a calculation that gave no result", "of": {"calculation": "magnetocrystalline anisotropy", "settings": {"functional": "r2SCAN", "self-consistent": false}}, "method": {"name": "magnetocrystalline anisotropy, for the crystal as relaxed in r²SCAN", "program": "dft"}, "notes": ["The remaining notes are on the crystal's structure and ground state.", "r²SCAN can give a metal moments that are too large, or that the real one lacks, and can choose the wrong order."], "caution": "The crystal's structure or ground state is in some doubt; see the notes after the results.", "structure": {"cell": {"a": 11.494, "c": 3.568}, "sites": [["La", "1a", 0, 0, 0], ["Y", "2c", "1/3", "2/3", 0], ["Y", "3f", 0.5, 0, 0], ["Y", "6m", 0.1781, 0.3562, 0.5]], "relaxed_in": "r²SCAN", "starting_structure": "a calculated one from the Alexandria database"}, "ground_state": {"method": "r²SCAN", "program": "dft", "energy_above_hull_meV_per_atom": 58, "magnetic_order": "antiferromagnetic"}, "notes_on_the_results": {"notes": ["The anisotropy is not settled, since the spins' response to spin–orbit coupling could not be solved.", "The remaining notes are on the crystal's structure and ground state.", "In its magnetic order, a distortion shifts atoms by up to 0.02 Å, which is averaged out in the structure that is given."]}, "run_times": {"this_calculation": ["r²SCAN single point with force-theorem magnetic anisotropy, stopped by an error (12 atoms, 108 k-points, spin-polarised): 3.3 min on 16 vCPUs (AMD EPYC)."]}}